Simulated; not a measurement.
{"formula": "SrAu2SnSe4", "space_group": "I222", "property": "point defect", "of": {"defect": "Sr vacancy"}, "method": {"name": "r²SCAN+rVV10 supercell at one k-point, searched from several starting structures in PBEsol, corrected for its size, and set against HSE06's band edges", "program": "VASP 6.6.1, with our DFT code for the band edges and the permittivity, and pydefect 0.10.1 for the correction"}, "notes": ["Charges from +2 to −2 were calculated, in a supercell of 48 atoms whose images lie 11.4 Å apart. There, at one mean-value k-point, away from Γ, VASP relaxed 19 defect structures with PBEsol, and then, with r²SCAN+rVV10, the best at each charge that the defect held. A relaxation stops, often at its first step in the second functional, once it is predicted to gain under 4 meV more in the first or 8 meV in the second, and that gain is counted. One that runs out of steps may have up to 50 meV left. The size correction (after Kumagai and Oba) uses a static permittivity of 9 to 20 by axis."], "caution": "Some of these results are doubtful; see the notes after them.", "structure": {"cell": {"a": 6.806, "b": 7.849, "c": 8.288}, "sites": [["Sr", "2a", 0, 0, 0], ["Au", "4h", 0.5, 0.3105, 0], ["Sn", "2d", 0, 0.5, 0], ["Se", "8k", 0.2136, 0.3077, 0.1776]], "relaxed_in": "r²SCAN+rVV10", "starting_structure": "a calculated one, made by putting other elements into a structure from the Materials Project or the Crystallography Open Database and relaxing it with the learned potential PET-OMat"}, "values": {"stable_charges": null, "transition_levels": null, "formation_energy_with_fermi_level_at_valence_band_top_eV": null, "formation_energy_with_fermi_level_in_mid_gap_eV": null}, "ground_state": {"method": "r²SCAN+rVV10", "program": "our DFT code", "energy_above_hull_meV_per_atom": 54, "magnetic_order": "none"}, "notes_on_the_results": {"notes": ["The band edges are HSE06's, by our DFT code, 1.3 eV apart. Aligned by the mean electrostatic potential, HSE06's valence-band top lies 0.20 eV below r²SCAN+rVV10's, and its conduction-band bottom 0.21 eV above r²SCAN+rVV10's, whose gap is 0.90 eV with the supercell's settings. These values leave out spin–orbit coupling, which narrows the ground state's gap by 0.03 eV. Unless it is said below, a deep level stays put while those edges move, so its depth changes by that edge's shift.", "The defect's levels aren't settled, since at a charge of −2 the whole cell rearranged. Started from the same rearrangement, the perfect supercell gains nothing that matters in PBEsol, so the rearrangement is the defect's own, and reaches too far for this cell.", "These further numbers aren't settled. A state at a charge of −2 isn't counted, since the whole cell rearranged. r²SCAN+rVV10 has only that state, and so no level. The formation energy in mid-gap is then −0.05 eV, under the conditions of growth that favour the defect most.", "The remaining notes are on the crystal's structure and ground state.", "At its size, the gap in r²SCAN+rVV10 is typically 20 to 40% too narrow, by our tests, and can be under half the real one."], "on_the_method": {"known_error": "This sort of defect wasn't checked systematically, but donors' levels deeper than 0.1 eV were 0.4 eV from measured ones on average, and anion vacancies' 0.6 eV; formation energies were 0.5 eV off for Schottky and Frenkel pairs, nearly all in halides, and a like calculation of neutral oxygen vacancies was 0.8 eV off."}}, "run_times": {"this_property": ["Our DFT code, r²SCAN single point, 2 runs (8 atoms): 11 s (45 k-points) and 18 s (192 k-points) on 4 vCPUs (AMD EPYC).", "Our DFT code, r²SCAN single point with band energies, 2 runs (8 atoms, 108 k-points): 18 s (bands at 8 k-points) and 38 s (bands at 95 k-points) on 4 vCPUs (AMD EPYC).", "Our DFT code, HSE06 single point with band energies (8 atoms, 4×4×4 k-mesh, bands at 1 k-point): 74 s on 16 vCPUs (Intel Xeon).", "Our DFT code, r²SCAN single point with band energies (8 atoms, 108 k-points, bands at 4 k-points): 7 s on 4 vCPUs (AMD EPYC).", "Our DFT code, r²SCAN DFPT Γ-point phonons, permittivity and Born charges with their ground state (8 atoms, 108 k-points, further k-points of its own for the field's response): 93 s on 16 vCPUs (Intel Xeon).", "Our DFT code, r²SCAN DFPT Γ-point phonons with their ground state (8 atoms, 384 k-points): 3.1 min on 16 vCPUs (Intel Xeon).", "pydefect, finite-size charge corrections, 6 runs: 1 to 2 s each on 4 vCPUs (AMD EPYC), summing to 9 s.", "Its runs, timed or not, include those on the perfect crystal, and any on an element, but not those behind its hull of competing phases."]}}